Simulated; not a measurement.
{"formula": "CsGaSnS4", "space_group": "P2_1/m", "property": "refractive index and optical absorption", "method": {"name": "r²SCAN+rVV10 by independent particles, moved to HSE06's gap, without excitons, local fields, phonons or spin–orbit coupling", "program": "dft", "known_error": "In our tests on 54 crystals with direct gaps over 1.2 eV, it missed the refractive index measured below the gap by 3% on average, while Abbe numbers were about a quarter too high, and absorption near the edge was often only half the measured."}, "notes": ["The onsets share the error of HSE06's gap. In our tests on 150 semiconductors to which it gave 1 to 4 eV, HSE06 missed the measured gap by 0.3 eV on average, and was up to about 1 eV too narrow in ionic ones.", "The remaining notes are on the crystal's structure and ground state.", "The gap in r²SCAN+rVV10 is typically 20 to 30% too narrow, by our tests."], "values": {"refractive_index_at_long_wavelengths": 2.12, "electronic_permittivity": 4.48, "refractive_index_at_589_nm": 2.2, "refractive_index_at_589_nm_by_polarisation": {"at 27° from c": 2.12, "along b": 2.13, "at 11° from a": 2.34}, "birefringence_at_long_wavelengths": 0.192, "birefringence_at_589_nm": 0.216, "abbe_number": 17, "onset_of_direct_absorption_at_1_per_μm_eV": 3.13, "onset_above_band_gap_eV": 0.21, "onset_of_direct_absorption_at_10_per_μm_eV": 4.32, "direct_absorption_at_589_nm_per_μm": 0, "efficiency_of_an_ideal_solar_cell_0.5_μm_thick_by_direct_absorption_percent": 3.6}, "structure": {"cell": {"a": 6.171, "b": 7.354, "c": 9.329, "beta": 106.49}, "sites": [["Cs", "2e", 0.2299, 0.25, 0.4031], ["Ga", "2e", 0.6624, 0.25, 0.8163], ["Sn", "2e", 0.1723, 0.25, 0.8302], ["S", "2e", 0.8276, 0.25, 0.6233], ["S", "2e", 0.9773, 0.25, 1.0177], ["S", "4f", 0.4173, 0.0103, 0.7939]], "relaxed_in": "r²SCAN+rVV10", "starting_structure": "a calculated one from the Alexandria database"}, "ground_state": {"method": "r²SCAN+rVV10", "program": "dft", "energy_above_hull_meV_per_atom": 71, "magnetic_order": "none"}, "notes_on_the_results": {"notes": ["Every transition is moved up by 0.69 eV, which makes the least direct gap 2.93 eV, as in HSE06. That is also its band gap, to within 0.02 eV.", "The transition across r²SCAN+rVV10's least direct gap, at Γ, is weak: its Kane energy 2|p|²/m is 0.64 eV, as a mean over polarisations. The first transition at that point whose mean Kane energy is 1 eV or more lies 0.64 eV higher.", "Some polarisation reaches 1 per μm at 2.95 eV, and at 3.65 eV all of them do, a spread of 0.70 eV. The first polarisation lies along b and the last nearly perpendicular to the bc plane, 90° apart.", "Up to 10 eV, the mean ε₂, smoothed by 0.1 eV, has peaks of 7.6 at 6.5 eV and 6.9 at 8.1 eV.", "Sunlight (AM1.5G) offers 2.3 mA/cm² above the band gap of 2.92 eV, of which a film 500 nm thick on a mirror, with no reflection at its front, absorbs 1.5. With only the radiative loss of a perfect absorber with that gap, a film's efficiency would be 3.6%."]}, "run_times": {"this_property": ["HSE06 single point with band energies (14 atoms, 24 k-points, bands at 5 k-points): 20 s on 16 vCPUs (Intel Xeon).", "r²SCAN+rVV10 single point with independent-particle optics (14 atoms, 54 k-points, 132 bands, k·p interpolation between the k-points): 1.9 min on 4 vCPUs (Intel Xeon).", "r²SCAN+rVV10 single point with independent-particle optics (14 atoms, 54 k-points, 1 k-point for the optics, 27 empty bands): 55 s on 4 vCPUs (Intel Xeon).", "Together these used 17 vCPU-minutes."]}}